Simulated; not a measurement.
{"formula": "BaAl2Te4", "space_group": "P4/nbm", "property": "point defect", "of": {"defect": "K on Ba's site"}, "method": {"name": "DD-RSH-CAM supercell at one k-point, with the atoms held where r²SCAN+rVV10 left them after a search in PBEsol, and corrected for its size", "program": "VASP 6.6.1, with our DFT code for the band gap and the permittivities, and pydefect 0.10.1 for the correction", "known_error": "Four deep acceptors' levels were 0.4 to 1.2 eV deeper than measured."}, "notes": ["Charges from +1 to −1 were calculated, in a supercell of 56 atoms whose images lie 13.4 Å apart. There, at one mean-value k-point, away from Γ, VASP relaxed eight defect structures with PBEsol, and then, with r²SCAN+rVV10, the best at each charge that the defect held. A relaxation stops, often at its first step in the second functional, once it is predicted to gain under 4 meV more in the first or 8 meV in the second, and that gain is counted. One that runs out of steps may have up to 50 meV left. The size correction (after Kumagai and Oba) uses a static permittivity of 8.7 to 10.6 by axis.", "The remaining notes are on the crystal's structure and ground state.", "The gap in r²SCAN+rVV10 is typically 20 to 30% too narrow, by our tests.", "With spin–orbit coupling a gap in r²SCAN+rVV10 is usually too narrow, so it needn't be nearer the real one than the gap without."], "caution": "Some of these results are doubtful; see the notes after them.", "values": {"stable_charges": null, "transition_levels": null}, "structure": {"origin_choice": 2, "cell": {"a": 8.551, "c": 6.709}, "sites": [["Ba", "2a", 0.25, 0.25, 0], ["Al", "2c", 0.75, 0.25, 0], ["Al", "2d", 0.75, 0.25, 0.5], ["Te", "8m", 0.0821, 0.9179, 0.2513]], "relaxed_in": "r²SCAN+rVV10", "starting_structure": "a measured one from the Crystallography Open Database"}, "ground_state": {"method": "r²SCAN+rVV10", "program": "our DFT code", "energy_above_hull_meV_per_atom": 0, "magnetic_order": "none"}, "notes_on_the_results": {"notes": ["VASP then ran DD-RSH-CAM on two of the defect's structures and on the perfect cell, with the atoms held. Those are the states that were stable in r²SCAN or might become so, and the hybrid hasn't tested any other charge. The valence-band top is the perfect cell's highest level, moved by r²SCAN's step from its k-point to the true top, and the gap of 2.6 eV is DD-RSH-CAM's by our DFT code. These values leave out spin–orbit coupling, which narrows the ground state's gap by 0.24 eV. DD-RSH-CAM's share of exact exchange falls from 100% at short range to 16% at long range, which is the inverse of the crystal's electronic permittivity, and is half way between at 0.4 Å.", "Its levels in DD-RSH-CAM aren't settled, since at a charge of 0 a carrier has a wide orbital, which in so small a cell gains up to 0.2 eV too much by exchange with itself.", "Counting from the valence-band top, the study from r²SCAN+rVV10's energies, in HSE06's gap of 2.3 eV, has (0/−1) at 0.17 eV. That puts (0/−1) 2.08 eV below HSE06's conduction-band bottom. That study's energy at a charge of 0 isn't plain r²SCAN's, whose self-interaction tends to spread a carrier. The trapped hole's energy is taken from its orbital, as calculated in the same structure without that carrier.", "These further numbers aren't settled. By DD-RSH-CAM's own states, at 0 and −1, (0/−1) lies 0.12 eV above the valence-band top. The energy of so spread a hole depends on the cell. At its one k-point, the perfect crystal's highest filled level lies 0.11 eV below the valence-band top, and the hole gains up to 0.23 eV by exchange with itself."]}, "run_times": {"this_property": ["Our DFT code, r²SCAN DFPT permittivity and Born charges with their ground state (14 atoms, 36 k-points, further k-points of its own for the field's response): 49 s on 16 vCPUs (AMD EPYC).", "Our DFT code, RPA@r²SCAN dielectric matrix at one q-point with its ground state (14 atoms, 2 k-points, 2,046 empty bands, 150 eV screening cutoff): 68 s on 16 vCPUs (AMD EPYC).", "Our DFT code, DD-RSH-CAM single point (14 atoms, 36 k-points): 2.6 min on 16 vCPUs (AMD EPYC).", "Our DFT code, DD-RSH-CAM's screened stand-in single point with band energies (14 atoms, 36 k-points, bands at 1 k-point): 2.7 min on 16 vCPUs (Intel Xeon).", "Our DFT code, r²SCAN single point, 2 runs (14 atoms): 11 s (24 k-points) and 13 s (72 k-points) on 4 vCPUs (AMD EPYC).", "Our DFT code, r²SCAN single point with band energies (14 atoms, 24 k-points, bands at 34 k-points): 9 s on 16 vCPUs (AMD EPYC).", "Our DFT code, r²SCAN single point with band energies, 2 runs (14 atoms): 11 s (54 k-points, bands at 4 k-points) and 12 s (24 k-points, bands at 11 k-points) on 4 vCPUs (AMD EPYC).", "Our DFT code, HSE06 single point with band energies (14 atoms, 36 k-points, bands at 1 k-point): 1.8 min on 16 vCPUs (Intel Xeon).", "Our DFT code, r²SCAN DFPT Γ-point phonons, permittivity and Born charges with their ground state (14 atoms, 36 k-points, further k-points of its own for the field's response): 14 min on 4 vCPUs (AMD EPYC 7R32).", "pydefect, finite-size charge corrections, 11 runs: 2 to 3 s each on 4 vCPUs (Intel Xeon), summing to 24 s.", "Its runs, timed or not, include those on the perfect crystal, and the semilocal search for the defect's structures."]}}